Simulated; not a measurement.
{"material": "Pt on AlN(000-1)", "family": "contacts to nitride semiconductors", "design": {"semiconductor": "AlN", "face": "(000-1)", "contact": "Pt"}, "name": "Pt on AlN(000-1)", "semiconductor": "AlN", "semiconductor_face": "(000-1)", "contact": "Pt", "contact_structure": "fcc", "contact_space_group": "Fm-3m", "spin": "none, so any magnetic order is left out", "terminating_element": null, "segregated_element": null, "method": "Periodic cells of alternating semiconductor and contact, each with two interfaces and its own orientation of the contact, which takes the strain. The learned potential PET-MAD chose each cell's endings and arrangement. Our DFT code then relaxed all but the semiconductor's middle in r²SCAN (PAW, 480 eV). A barrier joins r²SCAN's Fermi level to the bulk's HSE06 band edges through the electrostatic potential in that middle, with spin–orbit coupling in the valence edge. It is the named face's, and the interface energy is the mean of that face's and the opposite one's. The interface energy is against the bulk semiconductor and the strained contact, whose strain energy is the learned potential's, at the chemical potentials given, which are in the middle of any range that is left free, and against the pure element for any added atoms. That with no reservoir has each cell at the potentials that favour it least, of those that the two crystals allow. A relaxation has settled once its forces are under 0.12 eV/Å and the next step promises under 0.03 eV, or once they are under 0.35 eV/Å and two steps have gained under 0.03 eV.", "check_against_measurements": {"summary": "This method failed its comparison with measurements on such contacts. Against published electron barriers of 13 contacts on GaN and AlN, it was 1.16 eV off (root mean square), though studies of n-type and p-type layers differ by more than that among themselves. Within one study, the difference between two contacts was 1.00 eV off, which is worse than the 0.42 eV of predicting none. AlGaN₂, BN, most compounds and interface energies are unchecked. That comparison came before the search was made to favour stoichiometric faces, and a rerun of most of its cases was still worse than predicting none. The calculated gaps of GaN and AlN are 3.15 and 5.61 eV, against a measured 3.43 (Liu et al., MRS Proceedings) and 6.02 (Physical Review B 82, 075208, 2010). So these values are this method's, and aren't known to be a real contact's.", "properties": {}}, "notes": ["on this polar face the barrier is rough, as the potential's slope in the semiconductor's middle is followed in a straight line to the face", "every interface is clean and at 0 K; the search lets the outer 3 to 4 Å of each crystal mix, which for a reactive metal can take up most or all of the contact, as that may be only 11 Å thick", "the search is short and can miss the lowest arrangement, and the barriers have no image lowering or band bending", "the k-mesh is shifted to leave out the zone's centre, so states at a band's very edge aren't sampled; a negative barrier means that the Fermi level lies in the band, and its size is rough", "VASP supplied the band edges' small steps from the k-mesh to the true extrema, and the spin–orbit shift", "in choosing the cells, any more or less N than a stoichiometric face has was priced at whichever end of the semiconductor's range of chemical potentials favours it least", "the search could add or remove outer atoms, so the element that meets the contact needn't be the one that usually ends this face"], "caution": "Some of these results are doubtful; see the notes after them.", "electron_barrier_eV": 3.54, "hole_barrier_eV": 2.06, "hse06_band_gap_eV": 5.61, "interface_energy_J_per_m2": 1.53, "interface_energy_with_no_reservoir_J_per_m2": 1.59, "values_are": "means over the cells", "cells_without_a_result": 0, "barrier_standard_error_eV": 0.14, "barrier_standard_error_is": "from the 0.27 eV by which such a contact's cells usually scatter", "chemical_potentials_against_the_elements_eV": {"Al": -1.63, "N": -1.63, "Pt": 0.0}, "cells": [{"contact_face": "(111)", "contact_strains_percent": [-1.7, -1.7], "area_angstrom2": 58.5, "formula": "Al63N63Pt52", "electron_barrier_eV": 3.6, "hole_barrier_eV": 2.0, "interface_energy_J_per_m2": 1.55, "rough_electron_barrier_at_the_opposite_face_eV": 3.49, "k_mesh": [4, 4, 1], "largest_force_eV_per_angstrom": 0.206, "relaxation_settled": true, "thickest_mixed_layer_angstrom": 0.0, "contact_atoms": 52, "contact_atoms_over_3.6_angstrom_from_the_semiconductors": 36, "structure_from_the_learned_potential": {"lattice_angstrom": [[6.212, 5.38, 0.0], [-7.765, 2.69, 0.0], [-2.453, -0.641, 36.718]], "species": ["Pt", "Pt", "Pt", "Pt", "Pt", "Pt", "Pt", "Pt", "Pt", "Pt", "Pt", "Pt", "Pt", "Pt", "Pt", "Pt", "Pt", "Pt", "Al", "Al", "Al", "Al", "Al", "Al", "Al", "N", "N", "N", "N", "N", "N", "N", "Al", "Al", "Al", "Al", "Al", "Al", "Al", "N", "N", "N", "N", "N", "N", "N", "Al", "Al", "Al", "Al", "Al", "Al", "Al", "N", "N", "N", "N", "N", "N", "N", "Al", "Al", "Al", "Al", "Al", "Al", "Al", "N", "N", "N", "N", "N", "N", "N", "Al", "Al", "Al", "Al", "Al", "Al", "Al", "N", "N", "N", "N", "N", "N", "N", "Al", "Al", "Al", "Al", "Al", "Al", "Al", "N", "N", "N", "N", "N", "N", "N", "Al", "Al", "Al", "Al", "Al", "Al", "Al", "N", "N", "N", "N", "N", "N", "N", "Al", "Al", "Al", "Al", "Al", "Al", "Al", "N", "N", "N", "N", "N", "N", "N", "Al", "Al", "Al", "Al", "Al", "Al", "Al", "N", "N", "N", "N", "N", "N", "N", "Pt", "Pt", "Pt", "Pt", "Pt", "Pt", "Pt", "Pt", "Pt", "Pt", "Pt", "Pt", "Pt", "Pt", "Pt", "Pt", "Pt", "Pt", "Pt", "Pt", "Pt", "Pt", "Pt", "Pt", "Pt", "Pt", "Pt", "Pt", "Pt", "Pt", "Pt", "Pt", "Pt", "Pt"], "cartesian_positions_angstrom": [[-0.195, 3.1, -15.118], [-2.789, 4.009, -15.112], [-0.703, 5.799, -15.07], [-2.277, 1.312, -15.1], [1.879, 4.896, -15.078], [4.458, 4.0, -15.066], [2.386, 2.204, -15.088], [0.321, 0.406, -15.073], [-4.853, 2.216, -15.084], [-1.708, 2.888, -12.724], [0.344, 4.69, -12.679], [-2.246, 5.564, -12.674], [0.871, 2.005, -12.656], [5.039, 5.571, -12.64], [2.932, 3.82, -12.65], [2.452, 6.503, -12.626], [-4.31, 3.8, -12.643], [-0.151, 7.37, -12.58], [3.114, 5.392, -10.332], [-4.67, 2.684, -10.328], [-1.537, 8.06, -10.32], [1.537, 2.685, -10.3], [-3.107, 5.358, -10.302], [-0.003, 5.398, -10.286], [-1.547, 2.692, -10.26], [-1.547, 0.888, -9.678], [3.104, 3.587, -9.706], [1.558, 6.277, -9.675], [-6.213, 3.584, -9.667], [-1.559, 6.275, -9.668], [-3.115, 3.576, -9.668], [0.005, 3.596, -9.663], [-1.55, 0.891, -7.764], [3.104, 3.588, -7.773], [1.556, 6.279, -7.762], [-6.212, 3.584, -7.759], [-1.555, 6.277, -7.758], [-3.112, 3.584, -7.759], [0.001, 3.59, -7.755], [-1.553, 2.687, -7.178], [3.107, 5.376, -7.179], [-3.111, 5.38, -7.179], [0.001, 5.383, -7.173], [1.555, 2.69, -7.177], [-0.0, -0.0, -7.17], [-4.661, 2.688, -7.168], [-4.659, 2.689, -5.269], [-3.107, 5.38, -5.274], [-1.553, 2.688, -5.274], [0.001, 5.38, -5.271], [0.0, -0.0, -5.27], [1.555, 2.69, -5.272], [3.106, 5.378, -5.274], [-6.212, 3.587, -4.681], [3.106, 3.586, -4.681], [-3.106, 3.587, -4.683], [-1.553, 6.275, -4.682], [-1.554, 0.896, -4.682], [-0.001, 3.585, -4.684], [1.554, 6.275, -4.681], [-6.212, 3.586, -2.781], [3.106, 3.586, -2.781], [-3.106, 3.586, -2.781], [-1.553, 6.276, -2.781], [-1.553, 0.897, -2.781], [0.0, 3.586, -2.781], [1.553, 6.276, -2.781], [-4.659, 2.69, -2.193], [-3.106, 5.38, -2.193], [-1.553, 2.69, -2.193], [0.0, 5.38, -2.193], [0.0, 0.0, -2.193], [1.553, 2.69, -2.193], [3.106, 5.38, -2.193], [-4.659, 2.69, -0.294], [-3.106, 5.38, -0.294], [-1.553, 2.69, -0.294], [0.0, 5.38, -0.294], [0.0, 0.0, -0.294], [1.553, 2.69, -0.294], [3.106, 5.38, -0.294], [-6.212, 3.586, 0.294], [3.106, 3.586, 0.294], [-3.106, 3.586, 0.294], [-1.553, 6.276, 0.294], [-1.553, 0.897, 0.294], [0.0, 3.586, 0.294], [1.553, 6.276, 0.294], [-6.212, 3.586, 2.193], [3.106, 3.586, 2.193], [-3.106, 3.586, 2.193], [-1.553, 6.276, 2.193], [-1.553, 0.897, 2.193], [0.0, 3.586, 2.193], [1.553, 6.276, 2.193], [-4.659, 2.69, 2.781], [-3.106, 5.38, 2.781], [-1.553, 2.69, 2.781], [0.0, 5.38, 2.781], [0.0, 0.0, 2.781], [1.553, 2.69, 2.781], [3.106, 5.38, 2.781], [-4.659, 2.686, 4.679], [-3.105, 5.378, 4.683], [-1.553, 2.692, 4.685], [0.004, 5.381, 4.682], [0.002, -0.001, 4.684], [1.554, 2.688, 4.687], [3.104, 5.381, 4.683], [-6.206, 3.58, 5.273], [3.108, 3.587, 5.263], [-3.112, 3.582, 5.269], [-1.55, 6.274, 5.266], [-1.554, 0.896, 5.264], [0.0, 3.591, 5.27], [1.552, 6.279, 5.284], [3.107, 3.583, 7.164], [-1.559, 0.9, 7.165], [-1.55, 6.278, 7.168], [-3.112, 3.582, 7.172], [0.001, 3.598, 7.175], [-6.202, 3.572, 7.179], [1.554, 6.278, 7.196], [1.552, 2.679, 7.729], [-1.554, 2.696, 7.74], [-3.101, 5.376, 7.737], [-0.008, 0.004, 7.741], [3.107, 5.37, 7.762], [-0.004, 5.393, 7.788], [-4.648, 2.684, 7.818], [1.555, 2.658, 9.622], [-1.55, 2.705, 9.637], [-3.097, 5.377, 9.633], [-0.02, 0.012, 9.638], [3.102, 5.354, 9.673], [-0.002, 5.401, 9.716], [-4.634, 2.673, 9.768], [0.021, 3.582, 10.119], [3.102, 3.536, 10.128], [-1.577, 0.922, 10.148], [-6.225, 3.556, 10.169], [-1.579, 6.307, 10.187], [-3.07, 3.609, 10.22], [1.573, 6.244, 10.257], [3.013, 3.138, 12.176], [0.193, 3.539, 12.186], [-1.668, 1.313, 12.203], [-2.025, 6.766, 12.186], [-2.532, 4.038, 12.206], [-6.52, 3.553, 12.211], [1.899, 5.733, 12.256], [0.505, 7.302, 14.236], [-1.577, 5.487, 14.477], [-0.504, 0.134, 14.463], [-1.093, 2.833, 14.489], [1.548, 1.991, 14.541], [3.08, 6.427, 14.516], [1.006, 4.648, 14.527], [3.634, 3.753, 14.628], [-3.715, 3.723, 14.523], [-0.961, 7.301, 16.823], [4.212, 5.5, 16.889], [-3.031, 5.505, 16.958], [1.594, 6.4, 16.821], [2.127, 3.711, 16.933], [-5.1, 3.708, 16.872], [-0.472, 4.601, 16.869], [0.062, 1.911, 16.876], [-2.527, 2.8, 16.879], [-2.33, 7.571, 19.257], [2.837, 5.785, 19.25], [-4.401, 5.781, 19.3], [0.253, 6.68, 19.209], [0.774, 3.988, 19.259], [-6.474, 3.984, 19.239], [-1.799, 4.877, 19.276], [-1.294, 2.187, 19.236], [-3.888, 3.09, 19.235]]}, "structure_relaxed_in_r2scan": {"lattice_angstrom": [[6.212, 5.38, 0.0], [-7.765, 2.69, 0.0], [-2.631, -0.718, 36.703]], "species": ["Pt", "Pt", "Pt", "Pt", "Pt", "Pt", "Pt", "Pt", "Pt", "Pt", "Pt", "Pt", "Pt", "Pt", "Pt", "Pt", "Pt", "Pt", "Al", "Al", "Al", "Al", "Al", "Al", "Al", "N", "N", "N", "N", "N", "N", "N", "Al", "Al", "Al", "Al", "Al", "Al", "Al", "N", "N", "N", "N", "N", "N", "N", "Al", "Al", "Al", "Al", "Al", "Al", "Al", "N", "N", "N", "N", "N", "N", "N", "Al", "Al", "Al", "Al", "Al", "Al", "Al", "N", "N", "N", "N", "N", "N", "N", "Al", "Al", "Al", "Al", "Al", "Al", "Al", "N", "N", "N", "N", "N", "N", "N", "Al", "Al", "Al", "Al", "Al", "Al", "Al", "N", "N", "N", "N", "N", "N", "N", "Al", "Al", "Al", "Al", "Al", "Al", "Al", "N", "N", "N", "N", "N", "N", "N", "Al", "Al", "Al", "Al", "Al", "Al", "Al", "N", "N", "N", "N", "N", "N", "N", "Al", "Al", "Al", "Al", "Al", "Al", "Al", "N", "N", "N", "N", "N", "N", "N", "Pt", "Pt", "Pt", "Pt", "Pt", "Pt", "Pt", "Pt", "Pt", "Pt", "Pt", "Pt", "Pt", "Pt", "Pt", "Pt", "Pt", "Pt", "Pt", "Pt", "Pt", "Pt", "Pt", "Pt", "Pt", "Pt", "Pt", "Pt", "Pt", "Pt", "Pt", "Pt", "Pt", "Pt"], "cartesian_positions_angstrom": [[-0.179, 3.124, -15.126], [-2.773, 4.027, -15.115], [-0.693, 5.818, -15.071], [-2.252, 1.328, -15.116], [1.899, 4.914, -15.091], [4.482, 4.018, -15.097], [2.406, 2.234, -15.106], [0.344, 0.43, -15.079], [-4.837, 2.234, -15.073], [-1.714, 2.871, -12.711], [0.324, 4.701, -12.682], [-2.275, 5.55, -12.674], [0.863, 2.005, -12.662], [5.028, 5.558, -12.668], [2.915, 3.8, -12.67], [2.443, 6.481, -12.637], [-4.328, 3.777, -12.644], [-0.166, 7.368, -12.588], [3.106, 5.394, -10.321], [-4.674, 2.686, -10.314], [-1.536, 8.057, -10.316], [1.527, 2.678, -10.29], [-3.104, 5.357, -10.285], [-0.007, 5.39, -10.278], [-1.556, 2.691, -10.243], [-1.548, 0.89, -9.671], [3.1, 3.583, -9.702], [1.548, 6.275, -9.664], [-6.215, 3.583, -9.652], [-1.559, 6.274, -9.656], [-3.116, 3.575, -9.651], [-0.004, 3.591, -9.65], [-1.552, 0.889, -7.764], [3.101, 3.586, -7.776], [1.551, 6.276, -7.761], [-6.215, 3.582, -7.757], [-1.556, 6.276, -7.757], [-3.115, 3.582, -7.754], [-0.001, 3.587, -7.752], [-1.556, 2.685, -7.173], [3.104, 5.374, -7.178], [-3.113, 5.379, -7.176], [-0.002, 5.38, -7.168], [1.554, 2.689, -7.174], [-0.003, -0.002, -7.166], [-4.664, 2.685, -7.164], [-4.661, 2.688, -5.267], [-3.109, 5.38, -5.272], [-1.555, 2.687, -5.27], [-0.001, 5.379, -5.268], [-0.002, -0.001, -5.268], [1.554, 2.689, -5.271], [3.105, 5.377, -5.274], [-6.213, 3.586, -4.681], [3.105, 3.586, -4.681], [-3.107, 3.586, -4.682], [-1.555, 6.275, -4.681], [-1.556, 0.895, -4.682], [-0.001, 3.585, -4.683], [1.553, 6.274, -4.681], [-6.212, 3.586, -2.781], [3.106, 3.586, -2.781], [-3.106, 3.586, -2.781], [-1.553, 6.276, -2.781], [-1.553, 0.897, -2.781], [0.0, 3.586, -2.781], [1.553, 6.276, -2.781], [-4.659, 2.69, -2.193], [-3.106, 5.38, -2.193], [-1.553, 2.69, -2.193], [0.0, 5.38, -2.193], [0.0, 0.0, -2.193], [1.553, 2.69, -2.193], [3.106, 5.38, -2.193], [-4.659, 2.69, -0.294], [-3.106, 5.38, -0.294], [-1.553, 2.69, -0.294], [0.0, 5.38, -0.294], [0.0, 0.0, -0.294], [1.553, 2.69, -0.294], [3.106, 5.38, -0.294], [-6.212, 3.586, 0.294], [3.106, 3.586, 0.294], [-3.106, 3.586, 0.294], [-1.553, 6.276, 0.294], [-1.553, 0.897, 0.294], [0.0, 3.586, 0.294], [1.553, 6.276, 0.294], [-6.212, 3.586, 2.193], [3.106, 3.586, 2.193], [-3.106, 3.586, 2.193], [-1.553, 6.276, 2.193], [-1.553, 0.897, 2.193], [0.0, 3.586, 2.193], [1.553, 6.276, 2.193], [-4.659, 2.69, 2.781], [-3.106, 5.38, 2.781], [-1.553, 2.69, 2.781], [0.0, 5.38, 2.781], [0.0, 0.0, 2.781], [1.553, 2.69, 2.781], [3.106, 5.38, 2.781], [-4.658, 2.684, 4.678], [-3.105, 5.376, 4.68], [-1.552, 2.69, 4.684], [0.004, 5.38, 4.681], [0.001, -0.003, 4.683], [1.554, 2.685, 4.683], [3.105, 5.379, 4.682], [-6.206, 3.578, 5.272], [3.107, 3.584, 5.263], [-3.111, 3.581, 5.27], [-1.55, 6.272, 5.265], [-1.553, 0.895, 5.266], [0.003, 3.589, 5.27], [1.554, 6.276, 5.287], [3.108, 3.576, 7.16], [-1.557, 0.892, 7.165], [-1.551, 6.271, 7.163], [-3.109, 3.579, 7.17], [0.006, 3.593, 7.171], [-6.201, 3.571, 7.174], [1.557, 6.275, 7.197], [1.555, 2.675, 7.739], [-1.548, 2.692, 7.737], [-3.102, 5.372, 7.74], [-0.002, -0.003, 7.739], [3.109, 5.359, 7.763], [-0.005, 5.389, 7.786], [-4.648, 2.685, 7.817], [1.555, 2.651, 9.637], [-1.541, 2.699, 9.632], [-3.101, 5.368, 9.64], [-0.012, 0.002, 9.632], [3.101, 5.337, 9.677], [-0.005, 5.4, 9.71], [-4.634, 2.678, 9.763], [0.028, 3.585, 10.14], [3.103, 3.521, 10.176], [-1.571, 0.914, 10.126], [-6.23, 3.554, 10.204], [-1.587, 6.298, 10.194], [-3.058, 3.603, 10.224], [1.577, 6.248, 10.24], [3.019, 3.034, 12.206], [0.279, 3.639, 12.184], [-1.685, 1.15, 12.173], [-2.072, 6.652, 12.194], [-2.49, 3.847, 12.216], [-6.686, 3.496, 12.242], [1.87, 5.859, 12.258], [0.55, 7.42, 14.386], [-1.512, 5.606, 14.539], [-0.441, 0.26, 14.46], [-1.049, 2.952, 14.43], [1.611, 2.128, 14.486], [3.119, 6.556, 14.497], [1.047, 4.768, 14.52], [3.698, 3.889, 14.592], [-3.667, 3.845, 14.545], [-0.945, 7.33, 16.846], [4.234, 5.538, 16.852], [-3.012, 5.541, 16.944], [1.619, 6.437, 16.826], [2.152, 3.737, 16.894], [-5.1, 3.754, 16.861], [-0.445, 4.621, 16.863], [0.069, 1.939, 16.815], [-2.51, 2.844, 16.84], [-2.401, 7.531, 19.239], [2.77, 5.741, 19.212], [-4.467, 5.741, 19.265], [0.187, 6.636, 19.211], [0.706, 3.941, 19.216], [-6.548, 3.943, 19.204], [-1.863, 4.838, 19.265], [-1.364, 2.146, 19.196], [-3.952, 3.048, 19.207]]}}, {"contact_face": "(111)", "contact_strains_percent": [-3.5, -3.5], "area_angstrom2": 25.1, "formula": "Al27N27Pt23", "electron_barrier_eV": 3.56, "hole_barrier_eV": 2.05, "interface_energy_J_per_m2": 1.29, "rough_electron_barrier_at_the_opposite_face_eV": 3.52, "k_mesh": [6, 6, 1], "largest_force_eV_per_angstrom": 0.045, "relaxation_settled": true, "thickest_mixed_layer_angstrom": 0.0, "contact_atoms": 23, "contact_atoms_over_3.6_angstrom_from_the_semiconductors": 16, "structure_from_the_learned_potential": {"lattice_angstrom": [[4.659, 2.69, 0.0], [-4.659, 2.69, 0.0], [3.13, -1.721, 36.984]], "species": ["Pt", "Pt", "Pt", "Pt", "Pt", "Pt", "Pt", "Pt", "Al", "Al", "Al", "N", "N", "N", "Al", "Al", "Al", "N", "N", "N", "Al", "Al", "Al", "N", "N", "N", "Al", "Al", "Al", "N", "N", "N", "Al", "Al", "Al", "N", "N", "N", "Al", "Al", "Al", "N", "N", "N", "Al", "Al", "Al", "N", "N", "N", "Al", "Al", "Al", "N", "N", "N", "Al", "Al", "Al", "N", "N", "N", "Pt", "Pt", "Pt", "Pt", "Pt", "Pt", "Pt", "Pt", "Pt", "Pt", "Pt", "Pt", "Pt", "Pt", "Pt"], "cartesian_positions_angstrom": [[-0.068, 1.904, -15.17], [-0.072, 4.598, -15.142], [-2.393, 3.249, -15.143], [2.258, 3.247, -15.142], [0.748, 0.459, -12.699], [-1.566, 1.822, -12.706], [0.772, 3.149, -12.694], [3.091, 1.807, -12.572], [1.569, 2.68, -10.304], [-1.552, 2.708, -10.302], [4.642, 2.681, -10.302], [0.006, 3.584, -9.676], [1.548, 0.893, -9.675], [-1.554, 0.901, -9.674], [0.002, 3.585, -7.761], [-3.107, 3.585, -7.761], [-1.553, 0.898, -7.761], [-0.001, 5.379, -7.175], [1.554, 2.688, -7.175], [-1.552, 2.69, -7.175], [-1.553, 2.69, -5.272], [0.001, -0.001, -5.272], [1.554, 2.69, -5.272], [1.553, 0.896, -4.682], [-1.552, 0.896, -4.682], [-0.0, 3.585, -4.682], [1.553, 0.897, -2.781], [-1.553, 0.897, -2.781], [0.0, 3.586, -2.781], [-1.553, 2.69, -2.193], [0.0, 0.0, -2.193], [1.553, 2.69, -2.193], [-1.553, 2.69, -0.294], [0.0, 0.0, -0.294], [1.553, 2.69, -0.294], [1.553, 0.897, 0.294], [-1.553, 0.897, 0.294], [0.0, 3.586, 0.294], [1.553, 0.897, 2.193], [-1.553, 0.897, 2.193], [0.0, 3.586, 2.193], [-1.553, 2.69, 2.781], [0.0, 0.0, 2.781], [1.553, 2.69, 2.781], [-1.553, 2.69, 4.677], [0.0, 0.001, 4.686], [1.554, 2.69, 4.686], [1.557, 0.894, 5.27], [-1.553, 0.902, 5.27], [-0.004, 3.584, 5.269], [-3.099, 3.583, 7.173], [-1.553, 0.906, 7.174], [-0.008, 3.583, 7.174], [1.553, 2.69, 7.737], [0.0, 0.001, 7.737], [-1.554, 2.691, 7.805], [1.553, 2.687, 9.631], [-0.001, 0.0, 9.632], [-1.553, 2.69, 9.744], [0.021, 3.597, 10.179], [3.106, 3.559, 10.178], [1.53, 0.91, 10.184], [0.535, 3.899, 12.188], [3.126, 3.043, 12.208], [1.088, 1.195, 12.214], [-2.675, 2.115, 14.397], [-0.329, 0.786, 14.551], [2.003, 2.125, 14.555], [-0.359, 3.453, 14.607], [-1.551, 2.793, 16.955], [0.78, 1.446, 16.99], [0.784, 4.14, 17.018], [3.108, 2.795, 16.989], [-2.728, 2.127, 19.395], [-0.397, 0.783, 19.404], [-0.399, 3.47, 19.413], [1.934, 2.129, 19.414]]}, "structure_relaxed_in_r2scan": {"lattice_angstrom": [[4.659, 2.69, 0.0], [-4.659, 2.69, 0.0], [3.085, -1.749, 36.979]], "species": ["Pt", "Pt", "Pt", "Pt", "Pt", "Pt", "Pt", "Pt", "Al", "Al", "Al", "N", "N", "N", "Al", "Al", "Al", "N", "N", "N", "Al", "Al", "Al", "N", "N", "N", "Al", "Al", "Al", "N", "N", "N", "Al", "Al", "Al", "N", "N", "N", "Al", "Al", "Al", "N", "N", "N", "Al", "Al", "Al", "N", "N", "N", "Al", "Al", "Al", "N", "N", "N", "Al", "Al", "Al", "N", "N", "N", "Pt", "Pt", "Pt", "Pt", "Pt", "Pt", "Pt", "Pt", "Pt", "Pt", "Pt", "Pt", "Pt", "Pt", "Pt"], "cartesian_positions_angstrom": [[-0.047, 1.897, -15.189], [-0.057, 4.588, -15.149], [-2.376, 3.238, -15.15], [2.276, 3.236, -15.154], [0.724, 0.451, -12.698], [-1.584, 1.828, -12.709], [0.764, 3.141, -12.694], [3.075, 1.803, -12.571], [1.564, 2.681, -10.296], [-1.555, 2.709, -10.293], [4.642, 2.682, -10.291], [0.003, 3.585, -9.663], [1.545, 0.894, -9.664], [-1.556, 0.904, -9.666], [-0.0, 3.586, -7.76], [-3.109, 3.586, -7.76], [-1.555, 0.899, -7.761], [-0.003, 5.38, -7.171], [1.552, 2.69, -7.171], [-1.554, 2.691, -7.171], [-1.554, 2.69, -5.27], [-0.001, 0.0, -5.27], [1.552, 2.69, -5.27], [1.552, 0.897, -4.682], [-1.554, 0.897, -4.682], [-0.001, 3.587, -4.682], [1.553, 0.897, -2.781], [-1.553, 0.897, -2.781], [0.0, 3.586, -2.781], [-1.553, 2.69, -2.193], [0.0, 0.0, -2.193], [1.553, 2.69, -2.193], [-1.553, 2.69, -0.294], [0.0, 0.0, -0.294], [1.553, 2.69, -0.294], [1.553, 0.897, 0.294], [-1.553, 0.897, 0.294], [0.0, 3.586, 0.294], [1.553, 0.897, 2.193], [-1.553, 0.897, 2.193], [0.0, 3.586, 2.193], [-1.553, 2.69, 2.781], [0.0, 0.0, 2.781], [1.553, 2.69, 2.781], [-1.552, 2.691, 4.675], [0.001, 0.001, 4.685], [1.554, 2.691, 4.685], [1.559, 0.895, 5.27], [-1.552, 0.903, 5.27], [-0.004, 3.585, 5.27], [-3.097, 3.585, 7.17], [-1.551, 0.907, 7.171], [-0.006, 3.585, 7.171], [1.554, 2.692, 7.738], [0.002, 0.003, 7.738], [-1.552, 2.692, 7.804], [1.556, 2.689, 9.632], [-0.001, 0.007, 9.632], [-1.554, 2.692, 9.744], [0.026, 3.604, 10.186], [3.109, 3.56, 10.191], [1.531, 0.916, 10.192], [0.503, 3.902, 12.185], [3.101, 3.045, 12.219], [1.094, 1.185, 12.223], [-2.684, 2.107, 14.416], [-0.321, 0.792, 14.55], [2.015, 2.124, 14.561], [-0.356, 3.452, 14.596], [-1.545, 2.79, 16.949], [0.79, 1.445, 16.985], [0.795, 4.139, 16.996], [3.12, 2.797, 16.981], [-2.728, 2.119, 19.385], [-0.398, 0.775, 19.394], [-0.404, 3.462, 19.385], [1.932, 2.121, 19.402]]}}, {"contact_face": "(100)", "contact_strains_percent": [-2.5, -3.5], "area_angstrom2": 58.5, "formula": "Al64N63Pt54", "electron_barrier_eV": 3.46, "hole_barrier_eV": 2.14, "interface_energy_J_per_m2": 1.47, "rough_electron_barrier_at_the_opposite_face_eV": 3.67, "k_mesh": [6, 4, 1], "largest_force_eV_per_angstrom": 0.052, "relaxation_settled": true, "thickest_mixed_layer_angstrom": 0.0, "contact_atoms": 54, "contact_atoms_over_3.6_angstrom_from_the_semiconductors": 37, "structure_from_the_learned_potential": {"lattice_angstrom": [[4.659, 2.69, 0.0], [-7.765, 8.069, 0.0], [-1.103, -2.116, 37.164]], "species": ["Pt", "Pt", "Pt", "Pt", "Pt", "Pt", "Pt", "Pt", "Pt", "Pt", "Pt", "Pt", "Pt", "Pt", "Pt", "Pt", "Al", "Al", "Al", "Al", "Al", "Al", "Al", "N", "N", "N", "N", "N", "N", "N", "Al", "Al", "Al", "Al", "Al", "Al", "Al", "N", "N", "N", "N", "N", "N", "N", "Al", "Al", "Al", "Al", "Al", "Al", "Al", "N", "N", "N", "N", "N", "N", "N", "Al", "Al", "Al", "Al", "Al", "Al", "Al", "N", "N", "N", "N", "N", "N", "N", "Al", "Al", "Al", "Al", "Al", "Al", "Al", "N", "N", "N", "N", "N", "N", "N", "Al", "Al", "Al", "Al", "Al", "Al", "Al", "N", "N", "N", "N", "N", "N", "N", "Al", "Al", "Al", "Al", "Al", "Al", "Al", "N", "N", "N", "N", "N", "N", "N", "Al", "Al", "Al", "Al", "Al", "Al", "Al", "N", "N", "N", "N", "N", "N", "N", "Al", "Al", "Al", "Al", "Al", "Al", "Al", "N", "N", "N", "N", "N", "N", "N", "Pt", "Al", "Pt", "Pt", "Pt", "Pt", "Pt", "Pt", "Pt", "Pt", "Pt", "Pt", "Pt", "Pt", "Pt", "Pt", "Pt", "Pt", "Pt", "Pt", "Pt", "Pt", "Pt", "Pt", "Pt", "Pt", "Pt", "Pt", "Pt", "Pt", "Pt", "Pt", "Pt", "Pt", "Pt", "Pt", "Pt", "Pt", "Pt"], "cartesian_positions_angstrom": [[-1.53, 7.414, -14.638], [-5.226, 8.436, -14.635], [-2.893, 9.769, -14.633], [1.162, 2.708, -14.64], [-0.194, 5.052, -14.649], [-2.536, 3.707, -14.644], [-1.175, 1.352, -14.635], [-3.87, 6.079, -14.633], [-0.749, 3.167, -12.618], [-2.077, 5.521, -12.594], [0.63, 0.84, -12.588], [-3.402, 7.894, -12.558], [-5.746, 6.576, -12.553], [2.969, 2.165, -12.516], [0.239, 6.889, -12.515], [1.578, 4.514, -12.485], [0.022, 5.389, -10.353], [1.572, 2.702, -10.352], [-1.552, 8.071, -10.326], [-4.657, 8.067, -10.324], [4.641, 2.682, -10.29], [-3.121, 5.367, -10.29], [-1.574, 2.677, -10.28], [0.006, 3.589, -9.703], [-6.205, 8.97, -9.693], [-1.546, 6.279, -9.695], [-3.103, 8.966, -9.669], [-4.656, 6.278, -9.668], [3.108, 3.588, -9.65], [-3.103, 3.587, -9.65], [0.002, 3.588, -7.776], [-1.551, 6.275, -7.772], [1.553, 0.9, -7.772], [-3.105, 8.962, -7.76], [-4.662, 6.278, -7.76], [3.104, 3.584, -7.75], [-3.108, 3.586, -7.75], [-0.003, 5.376, -7.175], [-3.105, 5.383, -7.175], [1.548, 2.689, -7.175], [-4.662, 8.072, -7.174], [-1.553, 8.065, -7.175], [-7.761, 8.068, -7.175], [-1.549, 2.692, -7.173], [-4.66, 8.07, -5.272], [-3.105, 5.381, -5.272], [-1.552, 8.067, -5.272], [-1.551, 2.691, -5.272], [-0.001, 5.378, -5.272], [0.002, -0.001, -5.272], [1.551, 2.689, -5.272], [1.552, 0.897, -4.68], [-4.66, 6.276, -4.682], [-3.106, 8.964, -4.682], [-3.106, 3.586, -4.684], [-1.553, 6.275, -4.68], [3.106, 3.585, -4.684], [-0.0, 3.586, -4.679], [1.553, 0.897, -2.781], [-4.659, 6.276, -2.781], [-3.106, 8.966, -2.781], [-3.106, 3.586, -2.781], [-1.553, 6.276, -2.781], [3.106, 3.586, -2.781], [0.0, 3.586, -2.781], [-4.659, 8.069, -2.193], [-3.106, 5.38, -2.193], [-1.553, 8.069, -2.193], [-1.553, 2.69, -2.193], [0.0, 5.38, -2.193], [0.0, 0.0, -2.193], [1.553, 2.69, -2.193], [-4.659, 8.069, -0.294], [-3.106, 5.38, -0.294], [-1.553, 8.069, -0.294], [-1.553, 2.69, -0.294], [0.0, 5.38, -0.294], [0.0, 0.0, -0.294], [1.553, 2.69, -0.294], [1.553, 0.897, 0.294], [-4.659, 6.276, 0.294], [-3.106, 8.966, 0.294], [-3.106, 3.586, 0.294], [-1.553, 6.276, 0.294], [3.106, 3.586, 0.294], [0.0, 3.586, 0.294], [1.553, 0.897, 2.193], [-4.659, 6.276, 2.193], [-3.106, 8.966, 2.193], [-3.106, 3.586, 2.193], [-1.553, 6.276, 2.193], [3.106, 3.586, 2.193], [0.0, 3.586, 2.193], [-4.659, 8.069, 2.781], [-3.106, 5.38, 2.781], [-1.553, 8.069, 2.781], [-1.553, 2.69, 2.781], [0.0, 5.38, 2.781], [0.0, 0.0, 2.781], [1.553, 2.69, 2.781], [-4.66, 8.072, 4.684], [-3.106, 5.383, 4.683], [-1.556, 8.072, 4.682], [-1.55, 2.684, 4.681], [0.002, 5.379, 4.68], [0.0, 0.001, 4.688], [1.557, 2.686, 4.68], [1.552, 0.897, 5.286], [-4.664, 6.28, 5.266], [-3.111, 8.968, 5.276], [-3.1, 3.585, 5.254], [-1.55, 6.279, 5.266], [3.103, 3.58, 5.284], [0.006, 3.58, 5.262], [-3.097, 3.585, 7.148], [0.015, 3.576, 7.156], [-4.67, 6.281, 7.168], [-1.554, 6.284, 7.17], [-3.113, 8.972, 7.182], [3.104, 3.581, 7.194], [1.555, 0.896, 7.197], [-3.115, 5.377, 7.715], [0.012, 5.368, 7.721], [-1.538, 2.696, 7.744], [-1.566, 8.082, 7.763], [0.001, 0.004, 7.786], [-4.656, 8.066, 7.787], [1.55, 2.683, 7.814], [0.012, 5.375, 9.607], [-3.112, 5.367, 9.611], [-1.532, 2.708, 9.639], [-1.571, 8.081, 9.683], [0.007, 0.007, 9.699], [-4.649, 8.06, 9.704], [1.55, 2.683, 9.745], [-1.555, 6.265, 10.056], [-3.101, 3.576, 10.107], [3.102, 3.617, 10.171], [-4.649, 6.241, 10.176], [-3.12, 8.981, 10.247], [-6.201, 8.946, 10.27], [0.003, 3.609, 10.295], [-1.535, 6.166, 12.099], [-0.325, 3.909, 12.112], [-2.895, 3.675, 12.199], [3.078, 3.939, 12.207], [-4.636, 5.77, 12.228], [-3.466, 9.576, 12.26], [-5.82, 8.28, 12.26], [1.069, 4.345, 14.086], [-3.977, 7.675, 14.214], [2.421, 2.011, 14.236], [-1.662, 9.032, 14.281], [0.106, 0.655, 14.266], [-1.248, 2.985, 14.292], [-0.261, 6.695, 14.324], [-2.608, 5.347, 14.35], [2.931, 3.79, 16.312], [-3.088, 3.489, 16.369], [-4.476, 5.875, 16.358], [-5.837, 8.23, 16.346], [0.59, 2.494, 16.268], [-0.738, 4.822, 16.307], [-2.124, 7.176, 16.333], [-3.471, 9.506, 16.349], [-1.242, 2.967, 18.379], [-2.589, 5.34, 18.414], [-3.957, 7.69, 18.407], [2.438, 1.966, 18.392], [1.082, 4.313, 18.368], [-0.26, 6.679, 18.41], [-1.627, 9.032, 18.412], [0.114, 0.62, 18.41], [-0.758, 4.812, 20.467], [-2.104, 7.167, 20.472], [-3.477, 9.515, 20.469], [2.91, 3.795, 20.443], [-3.094, 3.473, 20.456], [-4.446, 5.845, 20.472], [-5.816, 8.194, 20.477], [0.578, 2.463, 20.462]]}, "structure_relaxed_in_r2scan": {"lattice_angstrom": [[4.659, 2.69, 0.0], [-7.765, 8.069, 0.0], [-1.044, -2.083, 37.195]], "species": ["Pt", "Pt", "Pt", "Pt", "Pt", "Pt", "Pt", "Pt", "Pt", "Pt", "Pt", "Pt", "Pt", "Pt", "Pt", "Pt", "Al", "Al", "Al", "Al", "Al", "Al", "Al", "N", "N", "N", "N", "N", "N", "N", "Al", "Al", "Al", "Al", "Al", "Al", "Al", "N", "N", "N", "N", "N", "N", "N", "Al", "Al", "Al", "Al", "Al", "Al", "Al", "N", "N", "N", "N", "N", "N", "N", "Al", "Al", "Al", "Al", "Al", "Al", "Al", "N", "N", "N", "N", "N", "N", "N", "Al", "Al", "Al", "Al", "Al", "Al", "Al", "N", "N", "N", "N", "N", "N", "N", "Al", "Al", "Al", "Al", "Al", "Al", "Al", "N", "N", "N", "N", "N", "N", "N", "Al", "Al", "Al", "Al", "Al", "Al", "Al", "N", "N", "N", "N", "N", "N", "N", "Al", "Al", "Al", "Al", "Al", "Al", "Al", "N", "N", "N", "N", "N", "N", "N", "Al", "Al", "Al", "Al", "Al", "Al", "Al", "N", "N", "N", "N", "N", "N", "N", "Pt", "Al", "Pt", "Pt", "Pt", "Pt", "Pt", "Pt", "Pt", "Pt", "Pt", "Pt", "Pt", "Pt", "Pt", "Pt", "Pt", "Pt", "Pt", "Pt", "Pt", "Pt", "Pt", "Pt", "Pt", "Pt", "Pt", "Pt", "Pt", "Pt", "Pt", "Pt", "Pt", "Pt", "Pt", "Pt", "Pt", "Pt", "Pt"], "cartesian_positions_angstrom": [[-1.614, 7.384, -14.672], [-5.295, 8.382, -14.666], [-2.978, 9.738, -14.663], [1.116, 2.677, -14.662], [-0.246, 5.03, -14.669], [-2.588, 3.674, -14.662], [-1.228, 1.33, -14.658], [-3.943, 6.022, -14.671], [-0.778, 3.157, -12.639], [-2.141, 5.506, -12.629], [0.585, 0.797, -12.625], [-3.505, 7.852, -12.606], [-5.836, 6.506, -12.602], [2.909, 2.143, -12.553], [0.189, 6.843, -12.558], [1.55, 4.494, -12.523], [0.051, 5.406, -10.33], [1.6, 2.717, -10.326], [-1.523, 8.094, -10.3], [-4.624, 8.082, -10.297], [4.669, 2.705, -10.27], [-3.087, 5.379, -10.268], [-1.546, 2.694, -10.261], [0.029, 3.602, -9.682], [-6.179, 8.981, -9.675], [-1.522, 6.296, -9.679], [-3.076, 8.988, -9.656], [-4.624, 6.29, -9.654], [3.135, 3.606, -9.636], [-3.073, 3.601, -9.635], [0.016, 3.595, -7.77], [-1.536, 6.283, -7.768], [1.567, 0.907, -7.766], [-3.091, 8.973, -7.757], [-4.645, 6.286, -7.756], [3.119, 3.594, -7.747], [-3.093, 3.593, -7.746], [0.011, 5.384, -7.17], [-3.091, 5.39, -7.168], [1.563, 2.697, -7.169], [-4.648, 8.079, -7.17], [-1.539, 8.074, -7.171], [-7.748, 8.076, -7.168], [-1.536, 2.699, -7.166], [-4.654, 8.074, -5.27], [-3.098, 5.385, -5.269], [-1.546, 8.071, -5.27], [-1.545, 2.694, -5.268], [0.005, 5.382, -5.27], [0.008, 0.003, -5.269], [1.557, 2.693, -5.27], [1.559, 0.9, -4.679], [-4.654, 6.28, -4.681], [-3.1, 8.968, -4.681], [-3.101, 3.59, -4.682], [-1.547, 6.279, -4.679], [3.112, 3.589, -4.681], [0.006, 3.59, -4.678], [1.553, 0.897, -2.781], [-4.659, 6.276, -2.781], [-3.106, 8.966, -2.781], [-3.106, 3.586, -2.781], [-1.553, 6.276, -2.781], [3.106, 3.586, -2.781], [0.0, 3.586, -2.781], [-4.659, 8.069, -2.193], [-3.106, 5.38, -2.193], [-1.553, 8.069, -2.193], [-1.553, 2.69, -2.193], [0.0, 5.38, -2.193], [0.0, 0.0, -2.193], [1.553, 2.69, -2.193], [-4.659, 8.069, -0.294], [-3.106, 5.38, -0.294], [-1.553, 8.069, -0.294], [-1.553, 2.69, -0.294], [0.0, 5.38, -0.294], [0.0, 0.0, -0.294], [1.553, 2.69, -0.294], [1.553, 0.897, 0.294], [-4.659, 6.276, 0.294], [-3.106, 8.966, 0.294], [-3.106, 3.586, 0.294], [-1.553, 6.276, 0.294], [3.106, 3.586, 0.294], [0.0, 3.586, 0.294], [1.553, 0.897, 2.193], [-4.659, 6.276, 2.193], [-3.106, 8.966, 2.193], [-3.106, 3.586, 2.193], [-1.553, 6.276, 2.193], [3.106, 3.586, 2.193], [0.0, 3.586, 2.193], [-4.659, 8.069, 2.781], [-3.106, 5.38, 2.781], [-1.553, 8.069, 2.781], [-1.553, 2.69, 2.781], [0.0, 5.38, 2.781], [0.0, 0.0, 2.781], [1.553, 2.69, 2.781], [-4.66, 8.072, 4.68], [-3.105, 5.384, 4.679], [-1.554, 8.073, 4.678], [-1.548, 2.684, 4.678], [0.002, 5.379, 4.676], [0.002, -0.0, 4.686], [1.559, 2.685, 4.677], [1.555, 0.896, 5.285], [-4.662, 6.28, 5.267], [-3.109, 8.967, 5.276], [-3.1, 3.586, 5.252], [-1.549, 6.281, 5.266], [3.106, 3.581, 5.281], [0.009, 3.581, 5.26], [-3.093, 3.587, 7.14], [0.02, 3.577, 7.151], [-4.666, 6.281, 7.164], [-1.551, 6.284, 7.164], [-3.11, 8.97, 7.178], [3.108, 3.579, 7.186], [1.56, 0.893, 7.192], [-3.11, 5.378, 7.718], [0.015, 5.372, 7.718], [-1.535, 2.697, 7.733], [-1.561, 8.081, 7.766], [0.004, 0.003, 7.779], [-4.65, 8.062, 7.788], [1.554, 2.681, 7.806], [0.021, 5.379, 9.604], [-3.107, 5.369, 9.608], [-1.531, 2.706, 9.621], [-1.569, 8.088, 9.684], [0.008, 0.009, 9.69], [-4.641, 8.053, 9.707], [1.558, 2.678, 9.737], [-1.548, 6.268, 10.072], [-3.091, 3.581, 10.116], [3.106, 3.622, 10.167], [-4.642, 6.235, 10.2], [-3.119, 8.988, 10.26], [-6.192, 8.938, 10.268], [0.009, 3.609, 10.273], [-1.496, 6.147, 12.112], [-0.364, 3.863, 12.088], [-2.911, 3.649, 12.202], [3.138, 3.959, 12.21], [-4.632, 5.757, 12.248], [-3.498, 9.57, 12.268], [-5.866, 8.294, 12.267], [1.057, 4.316, 14.064], [-3.98, 7.684, 14.239], [2.425, 2.008, 14.273], [-1.667, 9.035, 14.282], [0.105, 0.649, 14.305], [-1.26, 2.984, 14.322], [-0.244, 6.685, 14.339], [-2.614, 5.358, 14.342], [2.914, 3.809, 16.338], [-3.087, 3.488, 16.381], [-4.468, 5.864, 16.369], [-5.824, 8.216, 16.366], [0.593, 2.489, 16.301], [-0.739, 4.834, 16.314], [-2.135, 7.194, 16.33], [-3.48, 9.53, 16.358], [-1.247, 2.971, 18.397], [-2.6, 5.342, 18.413], [-3.974, 7.692, 18.414], [2.434, 1.974, 18.411], [1.077, 4.32, 18.39], [-0.278, 6.685, 18.403], [-1.647, 9.035, 18.421], [0.108, 0.629, 18.427], [-0.773, 4.814, 20.456], [-2.133, 7.163, 20.464], [-3.493, 9.516, 20.477], [2.905, 3.805, 20.466], [-3.108, 3.475, 20.461], [-4.471, 5.832, 20.464], [-5.83, 8.187, 20.48], [0.574, 2.468, 20.467]]}}, {"contact_face": "(110)", "contact_strains_percent": [-1.5, -3.5], "area_angstrom2": 41.8, "formula": "Al45N45Pt33", "electron_barrier_eV": 3.55, "hole_barrier_eV": 2.06, "interface_energy_J_per_m2": 1.83, "rough_electron_barrier_at_the_opposite_face_eV": 3.04, "k_mesh": [6, 4, 1], "largest_force_eV_per_angstrom": 0.089, "relaxation_settled": true, "thickest_mixed_layer_angstrom": 0.0, "contact_atoms": 33, "contact_atoms_over_3.6_angstrom_from_the_semiconductors": 19, "structure_from_the_learned_potential": {"lattice_angstrom": [[4.659, 2.69, 0.0], [-6.212, 5.38, 0.0], [-0.858, 1.285, 35.237]], "species": ["Pt", "Pt", "Pt", "Pt", "Pt", "Pt", "Pt", "Pt", "Pt", "Al", "Al", "Al", "Al", "Al", "N", "N", "N", "N", "N", "Al", "Al", "Al", "Al", "Al", "N", "N", "N", "N", "N", "Al", "Al", "Al", "Al", "Al", "N", "N", "N", "N", "N", "Al", "Al", "Al", "Al", "Al", "N", "N", "N", "N", "N", "Al", "Al", "Al", "Al", "Al", "N", "N", "N", "N", "N", "Al", "Al", "Al", "Al", "Al", "N", "N", "N", "N", "N", "Al", "Al", "Al", "Al", "Al", "N", "N", "N", "N", "N", "Al", "Al", "Al", "Al", "Al", "N", "N", "N", "N", "N", "Al", "Al", "Al", "Al", "Al", "N", "N", "N", "N", "N", "Pt", "Pt", "Pt", "Pt", "Pt", "Pt", "Pt", "Pt", "Pt", "Pt", "Pt", "Pt", "Pt", "Pt", "Pt", "Pt", "Pt", "Pt", "Pt", "Pt", "Pt", "Pt", "Pt", "Pt"], "cartesian_positions_angstrom": [[1.585, 0.917, -14.584], [-2.685, 2.921, -14.418], [-0.368, 4.288, -14.418], [-2.342, 4.985, -12.722], [1.592, 3.553, -12.721], [-0.006, 6.298, -12.684], [-0.764, 2.23, -12.687], [3.907, 2.258, -12.629], [1.564, 0.907, -12.097], [-0.008, 5.406, -10.329], [-1.534, 2.669, -10.328], [-3.048, 5.341, -10.27], [1.548, 2.76, -10.269], [-1.61, 8.036, -10.25], [1.553, 0.896, -9.697], [-3.088, 3.554, -9.699], [-0.019, 3.618, -9.699], [-1.546, 6.269, -9.634], [3.103, 3.595, -9.634], [-3.103, 3.574, -7.772], [-0.01, 3.596, -7.772], [-4.659, 6.276, -7.754], [-1.547, 6.271, -7.738], [3.105, 3.594, -7.738], [-3.111, 5.372, -7.187], [1.544, 2.689, -7.187], [-6.208, 5.381, -7.175], [-1.552, 2.697, -7.171], [0.007, 5.377, -7.171], [-3.108, 5.376, -5.272], [-1.552, 2.694, -5.268], [0.004, 5.378, -5.268], [0.002, 0.0, -5.267], [1.549, 2.689, -5.272], [1.554, 0.896, -4.685], [-3.106, 3.587, -4.681], [-1.554, 6.274, -4.688], [3.104, 3.586, -4.688], [0.001, 3.586, -4.681], [1.553, 0.897, -2.781], [-3.106, 3.586, -2.781], [-1.553, 6.276, -2.781], [3.106, 3.586, -2.781], [0.0, 3.586, -2.781], [-3.106, 5.38, -2.193], [-1.553, 2.69, -2.193], [0.0, 5.38, -2.193], [0.0, 0.0, -2.193], [1.553, 2.69, -2.193], [-3.106, 5.38, -0.294], [-1.553, 2.69, -0.294], [0.0, 5.38, -0.294], [0.0, 0.0, -0.294], [1.553, 2.69, -0.294], [1.553, 0.897, 0.294], [-3.106, 3.586, 0.294], [-1.553, 6.276, 0.294], [3.106, 3.586, 0.294], [0.0, 3.586, 0.294], [1.553, 0.897, 2.193], [-3.106, 3.586, 2.193], [-1.553, 6.276, 2.193], [3.106, 3.586, 2.193], [0.0, 3.586, 2.193], [-3.106, 5.38, 2.781], [-1.553, 2.69, 2.781], [0.0, 5.38, 2.781], [0.0, 0.0, 2.781], [1.553, 2.69, 2.781], [-3.102, 5.378, 4.684], [-1.556, 2.693, 4.68], [0.001, 5.383, 4.684], [0.003, -0.005, 4.68], [1.554, 2.69, 4.688], [1.554, 0.888, 5.262], [-3.109, 3.588, 5.286], [-1.552, 6.272, 5.286], [3.116, 3.591, 5.26], [-0.006, 3.59, 5.262], [-0.01, 3.591, 7.157], [-4.66, 6.265, 7.157], [3.126, 3.598, 7.158], [-1.551, 6.266, 7.199], [-3.113, 3.592, 7.199], [1.562, 2.694, 7.666], [-1.547, 8.06, 7.773], [-1.557, 2.699, 7.773], [0.005, 5.36, 7.793], [-3.12, 5.393, 7.793], [1.577, 2.7, 9.521], [-6.186, 5.372, 9.697], [-1.543, 2.71, 9.697], [0.03, 5.33, 9.721], [-3.13, 5.427, 9.721], [3.104, 3.581, 10.102], [0.053, 3.504, 10.208], [1.511, 0.979, 10.208], [-3.111, 3.617, 10.207], [-1.526, 6.251, 10.209], [0.733, 2.217, 11.918], [3.061, 3.559, 12.148], [-3.464, 4.158, 12.196], [-1.236, 5.677, 12.199], [-5.675, 5.297, 13.469], [-1.355, 3.194, 13.469], [-3.39, 6.608, 13.481], [0.923, 4.518, 13.482], [-3.552, 4.234, 14.925], [-1.213, 5.563, 14.925], [3.05, 3.553, 14.912], [0.721, 2.207, 14.978], [-5.694, 5.251, 16.446], [-1.402, 3.195, 16.446], [-3.36, 6.593, 16.448], [0.928, 4.545, 16.448], [0.731, 2.208, 17.968], [-1.239, 5.622, 17.878], [3.062, 3.553, 17.999], [-3.508, 4.173, 17.879], [0.936, 4.564, 19.408], [-5.68, 5.226, 19.409], [-1.413, 3.212, 19.412], [-3.335, 6.584, 19.406]]}, "structure_relaxed_in_r2scan": {"lattice_angstrom": [[4.659, 2.69, 0.0], [-6.212, 5.38, 0.0], [-0.788, 1.339, 35.21]], "species": ["Pt", "Pt", "Pt", "Pt", "Pt", "Pt", "Pt", "Pt", "Pt", "Al", "Al", "Al", "Al", "Al", "N", "N", "N", "N", "N", "Al", "Al", "Al", "Al", "Al", "N", "N", "N", "N", "N", "Al", "Al", "Al", "Al", "Al", "N", "N", "N", "N", "N", "Al", "Al", "Al", "Al", "Al", "N", "N", "N", "N", "N", "Al", "Al", "Al", "Al", "Al", "N", "N", "N", "N", "N", "Al", "Al", "Al", "Al", "Al", "N", "N", "N", "N", "N", "Al", "Al", "Al", "Al", "Al", "N", "N", "N", "N", "N", "Al", "Al", "Al", "Al", "Al", "N", "N", "N", "N", "N", "Al", "Al", "Al", "Al", "Al", "N", "N", "N", "N", "N", "Pt", "Pt", "Pt", "Pt", "Pt", "Pt", "Pt", "Pt", "Pt", "Pt", "Pt", "Pt", "Pt", "Pt", "Pt", "Pt", "Pt", "Pt", "Pt", "Pt", "Pt", "Pt", "Pt", "Pt"], "cartesian_positions_angstrom": [[1.496, 0.856, -14.669], [-2.77, 2.868, -14.411], [-0.447, 4.236, -14.409], [-2.419, 4.963, -12.743], [1.532, 3.487, -12.735], [-0.088, 6.268, -12.7], [-0.835, 2.168, -12.7], [3.83, 2.211, -12.5], [1.492, 0.862, -12.167], [0.007, 5.427, -10.327], [-1.509, 2.674, -10.327], [-3.03, 5.357, -10.288], [1.571, 2.768, -10.286], [-1.601, 8.042, -10.194], [1.572, 0.908, -9.707], [-3.068, 3.566, -9.698], [0.001, 3.631, -9.698], [-1.53, 6.267, -9.604], [3.11, 3.612, -9.603], [-3.09, 3.581, -7.781], [0.003, 3.603, -7.781], [-4.646, 6.284, -7.763], [-1.536, 6.271, -7.728], [3.11, 3.604, -7.728], [-3.104, 5.377, -7.18], [1.552, 2.693, -7.18], [-6.198, 5.388, -7.172], [-1.54, 2.708, -7.164], [0.022, 5.383, -7.164], [-3.105, 5.378, -5.271], [-1.547, 2.7, -5.266], [0.012, 5.38, -5.266], [0.007, 0.004, -5.267], [1.552, 2.692, -5.271], [1.558, 0.9, -4.683], [-3.1, 3.59, -4.678], [-1.549, 6.277, -4.69], [3.108, 3.59, -4.69], [0.006, 3.589, -4.678], [1.553, 0.897, -2.781], [-3.106, 3.586, -2.781], [-1.553, 6.276, -2.781], [3.106, 3.586, -2.781], [0.0, 3.586, -2.781], [-3.106, 5.38, -2.193], [-1.553, 2.69, -2.193], [0.0, 5.38, -2.193], [0.0, 0.0, -2.193], [1.553, 2.69, -2.193], [-3.106, 5.38, -0.294], [-1.553, 2.69, -0.294], [0.0, 5.38, -0.294], [0.0, 0.0, -0.294], [1.553, 2.69, -0.294], [1.553, 0.897, 0.294], [-3.106, 3.586, 0.294], [-1.553, 6.276, 0.294], [3.106, 3.586, 0.294], [0.0, 3.586, 0.294], [1.553, 0.897, 2.193], [-3.106, 3.586, 2.193], [-1.553, 6.276, 2.193], [3.106, 3.586, 2.193], [0.0, 3.586, 2.193], [-3.106, 5.38, 2.781], [-1.553, 2.69, 2.781], [0.0, 5.38, 2.781], [0.0, 0.0, 2.781], [1.553, 2.69, 2.781], [-3.104, 5.376, 4.683], [-1.557, 2.694, 4.679], [-0.002, 5.382, 4.683], [0.001, -0.006, 4.678], [1.553, 2.69, 4.687], [1.553, 0.888, 5.26], [-3.111, 3.587, 5.285], [-1.555, 6.271, 5.285], [3.116, 3.591, 5.258], [-0.007, 3.59, 5.26], [-0.012, 3.59, 7.155], [-4.661, 6.263, 7.155], [3.125, 3.596, 7.153], [-1.554, 6.263, 7.196], [-3.117, 3.59, 7.196], [1.562, 2.694, 7.663], [-1.549, 8.057, 7.77], [-1.561, 2.698, 7.769], [0.002, 5.359, 7.793], [-3.122, 5.39, 7.792], [1.573, 2.7, 9.518], [-6.19, 5.37, 9.694], [-1.55, 2.71, 9.692], [0.025, 5.324, 9.722], [-3.138, 5.426, 9.721], [3.099, 3.581, 10.116], [0.049, 3.495, 10.206], [1.503, 0.984, 10.207], [-3.121, 3.618, 10.22], [-1.531, 6.245, 10.221], [0.73, 2.209, 11.918], [3.057, 3.555, 12.165], [-3.467, 4.165, 12.207], [-1.237, 5.668, 12.207], [-5.679, 5.29, 13.491], [-1.35, 3.189, 13.478], [-3.391, 6.614, 13.495], [0.933, 4.521, 13.504], [-3.543, 4.232, 14.935], [-1.215, 5.567, 14.934], [3.054, 3.554, 14.932], [0.724, 2.209, 14.99], [-5.693, 5.238, 16.43], [-1.412, 3.204, 16.419], [-3.354, 6.584, 16.42], [0.92, 4.562, 16.431], [0.721, 2.207, 17.894], [-1.235, 5.597, 17.876], [3.052, 3.554, 17.962], [-3.53, 4.196, 17.876], [0.934, 4.564, 19.347], [-5.704, 5.217, 19.35], [-1.427, 3.214, 19.345], [-3.35, 6.582, 19.335]]}}], "notes_on_the_results": {"notes": ["the search could add or remove atoms at the chemical potentials given, as if from a reservoir, and the interface energy includes what that gained; had the two crystals been their only source, with pure elements left over, the same cells would give 1.59 J/m², or less if those elements reacted in turn", "in cell 2 the thin contact has sheared, changed its structure or lost its order, as most atoms in its middle have left its crystal's sites, and the interface energy includes what that gained"]}, "run_times": ["structure search with the learned potential PET-MAD, 6 runs (77 to 181 atoms): 432 to 1,244 s each on 16 vCPUs (AMD EPYC).", "r²SCAN relaxation in our DFT code, 4 runs (77 to 181 atoms): 83 to 309 s each on 16 vCPUs (AMD EPYC, Intel Xeon).", "r²SCAN single point in our DFT code (178 atoms): 744 s on 16 vCPUs (AMD EPYC).", "r²SCAN single point in our DFT code, 3 runs (77 to 181 atoms): 105 to 350 s each on 16 vCPUs (AMD EPYC, Intel Xeon)."]}